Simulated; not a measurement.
{"formula": "MgGeO3", "space_group": "R-3", "property": "point defect", "of": {"defect": "Ge on Mg's site"}, "method": {"name": "r²SCAN supercell at one k-point, searched from several starting structures in PBEsol, relaxed in VASP, given its energies by single points in our DFT code, corrected for its size, and set against HSE06's band edges", "program": "VASP 6.6.1 for the supercells' structures, with our DFT code for their energies, our DFT code for the band edges and the permittivity, and pydefect 0.10.1 for the correction", "known_error": "This sort of defect wasn't checked systematically, but donors' levels deeper than 0.1 eV were 0.4 eV from measured ones on average, and anion vacancies' 0.6 eV; formation energies were 0.5 eV off for Schottky and Frenkel pairs, nearly all in halides, and a like calculation of neutral oxygen vacancies was 0.8 eV off. All those tests but the oxygen vacancies' had VASP's energies for the supercells, and not our DFT code's. The cells weren't relaxed again in our DFT code, which would usually change the energies only slightly. A capture's relaxation and emission peak are more sensitive to that."}, "notes": ["Charges from +2 to 0 were calculated, in a supercell of 80 atoms whose images lie 9.9 Å apart. There, at one mean-value k-point, away from Γ, VASP relaxed eleven defect structures with PBEsol, and then, with r²SCAN, the best at each charge that the defect held. A relaxation stops, often at its first step in the second functional, once it is predicted to gain under 4 meV more in the first or 8 meV in the second, and that gain is counted. One that runs out of steps may have up to 50 meV left. The size correction (after Kumagai and Oba) uses a static permittivity of 10.2.", "The remaining notes are on the crystal's structure and ground state.", "The measured crystal that matches it was made under high pressure, and may be only metastable at normal pressure.", "A real form can lie above another if it is made at high pressure or temperature. DFT can also misrank two forms, as r²SCAN puts rutile above anatase, and hcp Co above bcc.", "The gap in r²SCAN is typically 20 to 30% too narrow, by our tests."], "caution": "Some of these results are doubtful; see the notes after them.", "structure": {"cell": {"a": 4.943, "c": 13.749}, "sites": [["Mg", "6c", 0, 0, 0.1415], ["Ge", "6c", 0, 0, 0.3463], ["O", "18f", 0.0175, 0.3759, 0.9227]], "relaxed_in": "r²SCAN", "starting_structure": "a measured one from the Crystallography Open Database"}, "values": {"host_band_gap_eV": 5.94, "stable_charges": [2, 0], "further_charges_may_be_stable": true, "transition_levels": [{"charges": "+2/0", "above_valence_band_eV": 4.14, "below_conduction_band_eV": 1.79}], "formation_energy_with_fermi_level_at_valence_band_top_eV": {"+2": -5.75, "+1": -1.35, "0": 2.54}, "formation_energy_with_fermi_level_in_mid_gap_eV": 0.18, "growth_for_these_energies": {"favours_the_defect": "most", "chemical_potentials_from_elements_at_0_K_eV": {"Ge": 0.0, "Mg": -3.53}, "in_equilibrium_with": ["elemental Ge", "solid GeO₂ from the Materials Project", "solid Mg₂GeO₄ from the Materials Project"]}, "opposite_growth": {"chemical_potentials_from_elements_at_0_K_eV": {"Ge": -3.25, "Mg": -5.16}, "in_equilibrium_with": ["O₂ gas at 1000 K and 1 bar", "solid GeO₂ from the Materials Project", "solid Mg₂GeO₄ from the Materials Project"], "adds_to_formation_energy_eV": 1.63}, "capture_of_a_carrier": {"charge_before": 0, "captures": "hole", "zero_phonon_line_eV": 3.89, "relaxation_energy_eV": null, "mean_phonon_energy_meV": null, "huang_rhys_factor": null, "classical_barrier_to_nonradiative_capture_eV": null, "emission_peak_if_radiative_eV": null, "emission_width_at_300_K_eV": null}}, "ground_state": {"method": "r²SCAN", "program": "our DFT code", "energy_above_hull_meV_per_atom": 9, "magnetic_order": "none"}, "notes_on_the_results": {"notes": ["Aligned by the mean electrostatic potential, HSE06's valence-band top lies 0.83 eV below r²SCAN's, and its conduction-band bottom 0.27 eV above r²SCAN's, whose gap is 4.84 eV with the supercell's settings. Unless it is said below, a deep level stays put while those edges move, so its depth changes by that edge's shift.", "The formation energies and levels are from single points in our DFT code with r²SCAN, at the same k-point, on the structures that VASP relaxed: the perfect cell's and the defect's at charges of +2, +1 and 0. The elements' energies are our DFT code's too, as the chemical potentials are. The structures, the spins, the orbitals that decide which states count and the relaxation that follows a capture are VASP's. So are r²SCAN's own gap and band edges above, and the energy by which the perfect crystal traps a carrier, which therefore compares only roughly with the energies here.", "The level (+2/0) takes more than one electron at once (negative U), and there the charge +1 lies 0.26 eV higher.", "At a charge of +2, it has 6 O at 1.88 to 2.03 Å, where Mg had 6 O at 2.02 to 2.18 Å. At a charge of 0, it has 6 O at 2.11 to 2.34 Å, where Mg had 6 O at 2.02 to 2.18 Å.", "At a charge of 0 the defect can capture a hole from the valence-band top, which frees 3.89 eV. The energy that the atoms then give to phonons is too sensitive to the small forces that were left on the initial structure, so it isn't given, and nor is what follows from it. Any error in HSE06's gap passes into these energies. This capture is at the level (+1/0), 3.89 eV above the valence-band top and 2.05 eV below the conduction-band bottom. That isn't among the levels above, since the state at a charge of +1 misses being stable by 0.26 eV where it comes nearest. In that state, with one unpaired electron and 37% of the atoms' spin on one Ge, it has 6 O at 2.00 to 2.19 Å, where Mg had 6 O at 2.02 to 2.18 Å. The hole is taken from its band's edge, though by this method it first traps itself in this crystal, by 0.81 eV, which would lower the zero-phonon line by as much.", "No run was made at a negative charge, since the search stops where PBEsol shows no level of the defect's own for more electrons, so such a state isn't ruled out.", "O₂ is taken as no richer than at 1000 K and 1 bar, and all else is at 0 K. With the Fermi level less than 2.88 eV above the valence-band top its energy is below zero, so it would form until it had pushed the Fermi level back.", "Only the nearest neighbours are listed, so longer bonds may be left out. HSE06 often makes so wide a gap too narrow, by a few tenths of an eV or, in the widest, by over 2 eV, so levels may lie further from one edge or both than is given, and one just inside the true gap may be missed. The edges' error also passes into the formation energies of charged states, and of those with a shallow or localised carrier.", "The remaining notes are on the crystal's structure and ground state.", "The crystal lies 9 meV per atom above another structure of this formula, a measured one (COD 9000963) in space group C2/c."]}, "run_times": {"this_property": ["Our DFT code, r²SCAN single point, 5 runs: from 6 s (10 atoms, 100 k-points) to 37 s (80 atoms, 1 k-point, spin-polarised, charged cell) on 4 vCPUs, summing to 1.8 min.", "Our DFT code, HSE06 single point with band energies (10 atoms, 4×4×4 k-mesh, bands at 2 k-points): 13 s on 16 vCPUs (AMD EPYC).", "Our DFT code, r²SCAN single point with band energies (10 atoms, 6×6×6 k-mesh, bands at 4 k-points): 7 s on 4 vCPUs (AMD EPYC).", "Our DFT code, r²SCAN DFPT Γ-point phonons, permittivity and Born charges with their ground state (10 atoms, 100 k-points, further k-points of its own for the field's response): 8 s on 16 vCPUs (AMD EPYC).", "pydefect, finite-size charge corrections, 10 runs: 2 to 3 s each on 4 vCPUs (AMD EPYC), summing to 28 s.", "Its runs, timed or not, include those on the perfect crystal, and any on an element, but not those behind its hull of competing phases."]}}